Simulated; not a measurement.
{"formula": "Rb2AgNbSe4", "space_group": "Fddd", "property": "large polarons", "method": {"name": "r²SCAN+rVV10, by Fröhlich's model and Feynman's solution of it, from the band masses, the Born charges and the vibrations at Γ, with the response to a field in r²SCAN", "program": "dft", "known_error": "In our tests on six simple semiconductors and halides, the electrons' coupling lay within 20% of the value that follows from measurements in five (listed by Devreese, arXiv:cond-mat/0004497) and was half of it in CuCl (whose measured phonon we took from memory), and holes, edges of d or f bands and compounds of Pb, Bi or Po weren't tested."}, "notes": ["Spin–orbit coupling is left out. Where an edge is made of the levels of Se, other than s levels, it can change that carrier's mass severalfold, and the other values change with the mass.", "Masses are in electron masses, at the polar phonons' energy from each band edge, and α is the Fröhlich coupling. The model leaves out short-range forces, which can trap a carrier whatever its α.", "Here k is in the reciprocal vectors of the cell that is given.", "The remaining notes are on the crystal's structure and ground state.", "r²SCAN+rVV10 puts Cu's and Ag's filled d levels too high, so such a compound's gap is typically 0.6 to 1.1 eV too narrow, and can close."], "caution": "Some of these results are doubtful; see the notes after them.", "values": {"electron_frohlich_coupling": null, "electron_polaron_binding_meV": null, "electron_polaron_mass_m_e": null, "hole_frohlich_coupling": 3.03, "hole_polaron_binding_meV": 43, "hole_polaron_mass_m_e": 2.6, "mean_longitudinal_polar_phonon_meV": 14}, "structure": {"origin_choice": 2, "cell": {"a": 6.072, "b": 13.82, "c": 24.089}, "sites": [["Rb", "16g", 0.125, 0.125, 0.4435], ["Ag", "8a", 0.125, 0.125, 0.125], ["Nb", "8b", 0.125, 0.125, 0.625], ["Se", "32h", 0.0959, 0.2712, 0.9338]], "relaxed_in": "r²SCAN+rVV10", "starting_structure": "a measured one from the Crystallography Open Database"}, "ground_state": {"method": "r²SCAN+rVV10", "program": "dft", "energy_above_hull_meV_per_atom": 0, "magnetic_order": "none"}, "notes_on_the_results": {"notes": ["ε∞ is 4.59 and ε₀ is 7.07, and 1/ε∞ − 1/ε₀, as a mean over directions, is 0.0771. The longitudinal polar modes that screen most lie between 7 and 40 meV. One mean stands for them only roughly.", "Electrons, at a point near k = (0, 0, 0.67): the conductivity mass is 2.6, and α uses ⟨√m⟩² = 3.2, over 2 bands. Summed over the polar modes, α is 4.57, and with a mean phonon of 14 meV the length √(ħ/2mω) is 9.4 Å. The polaron is bound by 66.5 meV, and its mass is 31. With the band's anisotropy, the coupling is taken to add to the polaron's mass as α = 6.76 would in a round band. The bands' mixing, which is left out, would make the polaron heavier. By direction and band, the masses run from about 1.1 to 40 or more, so one mass stands for them only roughly. The polaron's mass is unsure, since at so strong a coupling it rises steeply with any error in α, and the carrier may trap itself. None of these numbers for the electrons counts as a value, since in r²SCAN+rVV10 another valley at a point near k = (0.46, 0, 0), or a flat stretch of the band, lies within 0.05 eV of their edge, and the model leaves that out.", "Holes, at a point near k = (0.49, 0, 0): the conductivity mass is 1.3, and α uses ⟨√m⟩² = 1.4. Summed over the polar modes, α is 3.03, and with a mean phonon of 14 meV the length √(ħ/2mω) is 14.2 Å. The polaron is bound by 43.0 meV, and its mass is 2.6. With the band's anisotropy, the coupling is taken to add to the polaron's mass as α = 3.34 would in a round band. By direction and band, the masses run from about 0.71 to 3.2 or more, so one mass stands for them only roughly.", "The lowest vibration at Γ, at 20 cm⁻¹, is too near zero to tell whether the crystal would distort."]}, "run_times": {"this_property": ["r²SCAN+rVV10 finite-difference Γ-point phonons with their ground state (16 atoms, 48 k-points): 91 s on 16 vCPUs (AMD EPYC).", "r²SCAN DFPT permittivity and Born charges with their ground state (16 atoms, 48 k-points, further k-points of its own for the field's response): 34 s on 16 vCPUs (Intel Xeon).", "r²SCAN+rVV10 single point with band energies, 2 runs (16 atoms, 20 k-points): 20 s (bands at 98 k-points) and 26 s (bands at 106 k-points) on 16 vCPUs (AMD EPYC).", "r²SCAN+rVV10 single point with band energies, 3 runs (16 atoms, 20 k-points): from 12 s (bands at 1 k-point) to 18 s (bands at 10 k-points) on 4 vCPUs, summing to 42 s.", "Together these used 48 vCPU-minutes."]}}